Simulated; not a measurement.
{"formula": "Au4InBi", "space_group": "Cmcm", "property": "Mössbauer parameters", "of": {"nucleus": "197Au"}, "method": {"name": "r²SCAN", "program": "dft", "known_error": "Those of linear gold(I) were 11 to 38% too small, and those of square-planar gold(III) up to 1.9 mm/s off, most of all where the measured one is near zero."}, "notes": ["Spin–orbit coupling is left out, which can move the gradients at and beside Au, In and Bi. In our tests it moved some heavy elements' by next to nothing, and Bi's in Bi₂Se₃ by over half.", "The line was fitted to shifts from −1.47 to +2.45 mm/s, so one outside that range may be further off."], "structure": {"cell": {"a": 3.917, "b": 18.657, "c": 6.934}, "sites": [["Au", "4a", 0, 0, 0], ["Au", "4c", 0, 0.4374, 0.25], ["Au", "8f", 0, 0.157, 0.5464], ["In", "4c", 0, 0.2596, 0.25], ["Bi", "4c", 0, 0.5957, 0.25]], "relaxed_in": "r²SCAN", "starting_structure": "a calculated one from the Alexandria database"}, "values": {"sites": {"Au1": {"isomer_shift_mm_per_s": null, "quadrupole_splitting_mm_per_s": -1.21, "Vzz_1e21_V_per_m2": -10.9, "asymmetry": 0.55, "Vzz_axis": "at 48° to its shortest bond (to Au)"}, "Au2": {"isomer_shift_mm_per_s": null, "quadrupole_splitting_mm_per_s": -0.62, "Vzz_1e21_V_per_m2": -5.81, "asymmetry": 0.18, "Vzz_axis": "along a"}, "Au3": {"isomer_shift_mm_per_s": null, "quadrupole_splitting_mm_per_s": 1.28, "Vzz_1e21_V_per_m2": 11.9, "asymmetry": 0.26, "Vzz_axis": "along a"}}}, "ground_state": {"method": "r²SCAN", "program": "dft", "energy_above_hull_meV_per_atom": 62, "magnetic_order": "none"}, "notes_on_the_results": {"notes": ["The parameters are for atoms at rest. Velocities are for the γ ray of 77.3 keV. The splitting has the sign of eQVzz, for the ground level's tabulated quadrupole moment Q of +547 mb (Stone, IAEA, INDC(NDS)-0833, 2021). A site's number counts its element's sites in the structure's order.", "At Au1 the isomer shift comes out as +0.28 mm/s.", "At Au2 the isomer shift comes out as +0.29 mm/s.", "At Au3 the isomer shift comes out as +2.67 mm/s.", "By Löwdin's projections in the DFT code, Au1's d orbitals hold 9.75 electrons, and dxy + dx²−y² − (dxz + dyz)/2 − dz² is −0.01, with z along the axis of Vzz; Au2's d orbitals hold 9.76 electrons, and dxy + dx²−y² − (dxz + dyz)/2 − dz² is 0.00, with z along the axis of Vzz; Au3's d orbitals hold 9.69 electrons, and dxy + dx²−y² − (dxz + dyz)/2 − dz² is −0.02, with z along the axis of Vzz. These counts move charge from anions to cations, so they compare only between sites with like neighbours, and to about 0.03 electron. A positive imbalance makes Vzz more positive, but uneven p orbitals, which aren't counted, often outweigh it.", "The isomer shift is against a source in Pt, from the density at the nucleus by a straight line that is fitted to the measured shifts of 12 sites. It misses those by nearly a fifth of their range, so the shift isn't given as a value."]}, "run_times": {"this_property": ["r²SCAN single point with electric field gradients (12 atoms, 864 k-points): 2.2 min on 4 vCPUs (Intel Xeon).", "r²SCAN single point with electric field gradients on a coarser k-mesh as a check (12 atoms, 360 k-points): 62 s on 4 vCPUs (Intel Xeon).", "r²SCAN single point (12 atoms, 360 k-points): 15 s on 16 vCPUs (AMD EPYC).", "Together these used 17 vCPU-minutes."]}}